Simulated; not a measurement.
{"film": "amorphous In–Ga–Zn oxide (In:Ga:Zn = 10:1:1)", "defect": "an oxygen vacancy", "series": "Oxygen vacancies in amorphous In–Ga–Zn oxide (In:Ga:Zn = 10:1:1), from site to site", "method": "Plane-wave PAW DFT in our DFT code, at the one k-point (¼, ¼, ¼) and at the film's own fixed lattice. r²SCAN found the structures, with the middle of a smooth cutoff at 330 eV in the searches and then at 540 eV. HSE06, DD-PBE0 and HISS are single points at those structures, at 510 eV. DD-PBE0 has 1/ε∞ = 0.25 of exact exchange, by the film's calculated ε∞, and HISS is a double range-separated hybrid. An even number of electrons was relaxed without spin, and then tested for a lower magnetic state in r²SCAN, but in the hybrids only at saddles with a narrow gap. \"HSE06, relaxed\" is no single point, but has each structure converged again in HSE06. At each charge DFT relaxed starting structures about the site, and for a full shell that stayed there a learned potential proposed more. The lowest form at the site was taken, which needn't be the lowest in the cell. Where hops were searched, it then settled, step by step, into any lower minimum that it reaches with its electrons kept, either over less than 0.2 eV or, if that minimum is no hop away, by a way no higher than its lowest hop. Values are for the settled form unless they say otherwise. A vacancy lies at that O site of the perfect film which is left over when all O are matched to those by the least movement, so it can move while trapped electrons stay on some of the same metals. An ionised one often settles at another site, and its main level then includes that move. Annealing, which wasn't done, would let an ionised one find lower sites and the glass close up further about it, and so raise its levels. A formation energy has the Fermi level at the conduction edge, counts O from ½O₂ and H from ½H₂ at rest, and has Kumagai and Oba's correction for a charge's images. A level (q/q′) is the Fermi level at which those charges tie. Levels are counted from the same method's conduction edge in the perfect cell, with its atoms at rest, so a negative one is in the gap and a positive one in the band. That edge is at Γ, from a 2×2×2 mesh. Electrons that spread over more than a quarter of the atoms are the band's, and give no value. Atoms' shares and charges, lengths and harmonic wavenumbers are r²SCAN's. A free energy adds the ideal gas and three modes for each atom that comes or goes, and no other change in the film's vibrations or edges. To see whether the glass itself had relaxed, each full shell's form was undone, with any missing O put back in the best of up to 25 holes. A form one hop away wasn't, and may include such a gain. It's the end of one of the lowest few hops, and others may end lower. In, Ga and Zn count as bonded to O within 2.65, 2.35 and 2.5 Å, and to H within 2.45, 2.2 and 2.25. A bond to O is broken or made if it passes that by 0.15 Å on both sides. Coordinates are in Å from the O, the vacant site, the H or the middle of two H.", "film's_making": "The film is modelled by 7 cubic, periodic and stoichiometric cells of 177 atoms, with no surface and no hydrogen of their own. A learned potential cooled each from a melt, at 30 K/ps from 1,900 to 700 K, at no pressure. Most compositions were cooled more slowly, but those like this one then tend to crystallise. 1 more of this film's cells was dropped for beginning to crystallise. r²SCAN relaxed the cells to zero pressure, though a cube keeps a shear stress of about 1 GPa, and aged them: it put a vacancy (neutral, and +2) or a proton at each O, or a hydride beside each metal atom, relaxed, undid that and relaxed again, and kept any form that was over 0.04 eV lower with no O–O or metal–metal bond. A wider search can still find lower ones. A sputtered or ALD film isn't made so, and its structure may differ.", "known_errors": "At 34 sites r²SCAN's search was repeated with twice the effort and another seed. Of their 60 forms, 49 kept their energy within 0.05 eV. Seven came out lower, by up to 0.4 eV (about 30% of r²SCAN's gap), and four higher, by up to 0.75. Forms in five compositions were relaxed again in cells eight times as large, in r²SCAN at the lower cutoff and with no new search. Some bare vacancies then gave their electrons to the band, and fell by 0.4 to 1.5 eV (30% of r²SCAN's gap or more), so the small cell can hold forms that a film wouldn't. They were all three neutral ones whose filled level lay within 0.3 eV of the conduction edge, three of 13 from there to 0.7, and seven of nine at +1 within 0.6, but none of 13 deeper forms. With electrons kept at the defect, 39 levels moved by 0.05 eV (root mean square; 4% of that gap), and 81 formation energies by 0.06, but 20 others, in which more than five atoms move over 0.5 Å, by 0.18 (15%). At the same structures, 16 r²SCAN levels differed in VASP by 0.04 eV, and 40 formation energies by 0.07 (root mean squares; 3 and 5% of the gap). From each method's conduction edge, 29 levels lay on average 0.57 eV higher in r²SCAN than in the RPA with G₀W₀'s edge, and 0.40 higher in HSE06 (19 and 14% of G₀W₀'s gap). DD-PBE0's and HISS's differed from the RPA's by 2 and 5% of it (root mean squares), though their gaps are 17% wider. Where the ionised vacancy barely stays at its site, how far it settles depends on the search. ", "lab_check": "We found no measured thermodynamic level or formation energy of this defect in an amorphous film, so those and their trends with composition are unchecked. In crystalline ZnO, each method makes the vacancy deep, with no stable +1 charge, as is observed. Its filled level's depth there was 32% (1.0 eV) less than its absorption peak's energy in HSE06, which misses our bar of 0.8 eV, and 9 to 11% less in DD-PBE0 and HISS. With no bar set, 53 neutral vacancies' filled levels in amorphous InGaZnO₄ were compared with the mean optical depths of states in two sorts of transistor, which were put down to vacancies only by comparison with DFT. On average HSE06's were 17 and 31% too shallow, DD-PBE0's 36 and 13% too deep, and HISS's within 15%. HSE06's gap of amorphous InGaZnO₄ is 21% under measured ones, and DD-PBE0's and HISS's are 8 to 9% over.", "cell": {"atoms": "In60 Ga6 Zn6 O105", "side_Å": 13.36, "film's_density_g/cm³": 6.57}, "site": "cell 4, site 117 (In3), an O that was chosen at random, apart from its cell's others", "that_O_in_the_perfect_film": {"its_metals_(and_how_many_O_each_has)": "In at 2.01 Å (4 O), In at 2.12 Å (6 O), In at 2.14 Å (5 O)", "Bader_charge_e": -1.28, "electron's_potential_energy_over_the_mean_at_O_eV": 0.16, "atoms_within_3.5_Å_xyz": "O 0.00 0.00 0.00; In -1.24 1.40 0.75; In 1.10 -1.47 1.06; In 1.40 0.67 -1.48; O 2.19 -1.21 -0.85; O 2.15 2.01 -0.03; O -2.26 1.62 -1.00; In -1.89 0.04 -2.29; O -0.02 0.57 -2.96; O 0.19 -3.02 -0.52; O -0.54 -1.94 2.40; O -2.42 0.50 2.13; O -0.20 2.99 1.56; O -2.55 -1.73 -1.60"}, "cell's_gap_eV": {"r²SCAN": 1.03, "HSE06": 2.08, "DD-PBE0": 2.76, "HISS": 2.98, "HSE06, relaxed": 2.14}, "calculated_static_permittivity_in_the_correction": 14.6, "charges": [{"charge": "+2", "starting_structures": "27, of which 1 went to another place or bonding", "film's_change": {"furthest_move": "In by 0.98 Å", "move_over_0.5_Å": "2 In and 2 O", "bonds_broken": "2 In–O", "bonds_made": "3 In–O"}, "atoms_within_3.5_Å_xyz": "O 1.91 -0.80 -0.80; In 1.25 -1.54 1.09; In 1.17 1.27 -1.77; O 1.98 2.07 -0.07; O -2.15 1.62 -1.08; O -0.11 0.25 -2.93; In -1.87 2.16 0.86; O -0.42 -1.83 2.34; O 0.26 -3.00 -0.48; O -2.46 0.51 1.95; In -2.12 0.04 -2.40; O -2.43 -1.64 -1.34; O -0.20 2.97 1.65; In 1.12 -2.36 -2.28", "formation_energy_eV": {"r²SCAN": 2.65, "HSE06": 2.88, "DD-PBE0": 3.51, "HISS": 4.11, "HSE06, relaxed": 2.95}, "of_which_the_images'_correction_in_r²SCAN_eV": 0.34, "a_lower_form_one_hop_away": {"hop": "the vacancy moves", "barrier_in_r²SCAN_eV": 0.64, "formation_energy_eV": {"r²SCAN": 2.21, "HSE06": 2.36, "DD-PBE0": 2.98, "HISS": 3.46, "HSE06, relaxed": 2.43}}}, {"charge": "+1", "starting_structures": "2, of which 1 gave electrons to the conduction band", "trapped_electrons": {"of_the_highest_filled_level": "In with 3 O has 29% (and gains 0.50 e), In with 5 O has 7% (and gains 0.15 e)", "closest_of_those_metals": "In–In at 3.43 Å, against 3.71 in the perfect film"}, "film's_change": {"furthest_move": "In by 0.39 Å", "bonds_made": "1 In–O"}, "trapped_electrons'_Kohn–Sham_level_eV": {"r²SCAN": -0.85, "HSE06": -1.4, "DD-PBE0": -2.06, "HISS": -2.03, "HSE06, relaxed": -1.38}, "formation_energy_eV": {"r²SCAN": 3.11, "HSE06": 3.2, "DD-PBE0": 3.52, "HISS": 4.06, "HSE06, relaxed": 3.23}, "of_which_the_images'_correction_in_r²SCAN_eV": 0.1}, {"charge": "0", "starting_structures": "28, of which 4 gave electrons to the conduction band", "trapped_electrons": {"of_the_highest_filled_level": "In with 3 O has 25% (and gains 0.77 e), In with 5 O has 10% (and gains 0.30 e)", "closest_of_those_metals": "In–In at 3.01 Å, against 3.71 in the perfect film"}, "film's_change": {"furthest_move": "In by 0.64 Å", "move_over_0.5_Å": "1 In", "bonds_made": "1 In–O"}, "atoms_within_3.5_Å_xyz": "In -0.83 0.91 0.74; In 1.07 -1.39 1.13; In 1.38 0.82 -1.57; O 2.08 -1.05 -0.80; O -2.09 1.47 -0.84; O 2.14 2.01 -0.05; O -0.10 0.44 -2.91; O 0.17 -2.95 -0.51; O -2.39 0.44 2.06; In -2.10 0.10 -2.39; O -0.61 -2.01 2.40; O -0.21 2.83 1.52; O -2.50 -1.71 -1.58", "trapped_electrons'_Kohn–Sham_level_eV": {"r²SCAN": -0.58, "HSE06": -1.11, "DD-PBE0": -1.76, "HISS": -1.62, "HSE06, relaxed": -1.2}, "formation_energy_eV": {"r²SCAN": 2.77, "HSE06": 2.6, "DD-PBE0": 2.62, "HISS": 3.07, "HSE06, relaxed": 2.59}}], "level_(+2/0)_from_the_conduction_edge_eV": {"r²SCAN": 0.06, "HSE06": -0.14, "DD-PBE0": -0.45, "HISS": -0.52, "HSE06, relaxed": -0.18}, "that_level_with_the_lower_forms_one_hop_away_eV": {"r²SCAN": 0.28, "HSE06": 0.12, "DD-PBE0": -0.18, "HISS": -0.19, "HSE06, relaxed": 0.08}, "stable_charge_at_the_conduction_edge,_before_any_hop": {"r²SCAN": "+2", "HSE06": "0", "DD-PBE0": "0", "HISS": "0", "HSE06, relaxed": "0"}, "those_methods_agree_on_it": false, "levels_with_every_charge_at_the_chosen_site_eV": {"(+2/+1)": {"r²SCAN": 0.46, "HSE06": 0.31, "DD-PBE0": 0.01, "HISS": -0.05, "HSE06, relaxed": 0.28}, "(+1/0)": {"r²SCAN": -0.34, "HSE06": -0.6, "DD-PBE0": -0.9, "HISS": -0.98, "HSE06, relaxed": -0.64}}, "correlation_energy_U_there,_the_second_electron's_level_less_the_first's_eV": {"r²SCAN": -0.8, "HSE06": -0.91, "DD-PBE0": -0.91, "HISS": -0.93, "HSE06, relaxed": -0.92}, "notes": ["In HSE06 and relaxed HSE06, the other charge is the stable one after that hop."], "note_on_the_runs": "A run of rough relaxations has up to four, with the time of all and the steps of the longest.", "run_times": ["rough r²SCAN relaxations of a search, in our DFT code, 25 runs (176 to 177 atoms): 65 to 864 s each on 8 vCPUs (AMD EPYC).", "relaxations with a learned potential, and not DFT, 2 runs (176 atoms): 8 to 10 s each on one shared H100.", "r²SCAN relaxation and single point, in our DFT code, 3 runs (176 atoms): 271 to 659 s each on 8 vCPUs (AMD EPYC).", "single points in HSE06, DD-PBE0, HISS, with the search for lower states, in our DFT code, 4 runs (176 to 177 atoms): 39 to 138 s each on one H200.", "HSE06 relaxation and single point, in our DFT code, 4 runs (176 to 177 atoms): 21 to 74 s each on one H200.", "the molecule O₂ in each method, in our DFT code (2 atoms): 82 s on one H200.", "r²SCAN force constants by finite differences, in our DFT code (177 atoms): 302 s on 8 vCPUs (AMD EPYC).", "rough r²SCAN relaxations of a search, in our DFT code (177 atoms): 9 s on one H200.", "r²SCAN relaxation and single point, in our DFT code (177 atoms): 12 s on one H200.", "single points in r²SCAN, HSE06, DD-PBE0, HISS, with the search for lower states, in our DFT code (177 atoms): 141 s on one H200.", "single points in HSE06, with the search for lower states, in our DFT code (177 atoms): 43 s on one H200."]}